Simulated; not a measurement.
{"material": "amorphous BeHfO₃ on GaN", "family": "amorphous insulators on GaN and silicon carbide", "design": {"channel": "GaN", "host": "Be", "guest": "Hf", "share": 0.5, "nitrogen": 0}, "what": "one cell of amorphous BeHfO₃", "formula": "Be23Hf23O69", "method": "Quenched from the melt with the learned potential PET-MAD, which also gave the vibrations, and relaxed with its cell in r²SCAN (our DFT code). The gap with vibrations is from one snapshot, so its difference from the gap at rest is noisy. A gap is at Γ. It passes over one filled level for every 20 anions, and up to as many empty ones that are spread over fewer than ten atoms. The optical permittivity is from r²SCAN in VASP.", "check_against_measurements": {"summary": "Barriers for holes were compared with 18 photoemission values from three groups, mostly of simple oxides on GaN. A change of insulator within one group's values was 0.63 eV off, against 1.03 eV for predicting no change, but among the metal oxides alone it was hardly better than predicting no change. Barriers for electrons failed the same check (1.6 eV off, no better than no change), and oxynitrides, the interface's own dipole and the other properties are unchecked.", "properties": {"barrier for holes": {"bar": "missed, with an error in a change of 0.63 eV, where 0.5 was allowed and predicting no change gives 1.03", "least_change_taken_as_resolved": "0.65 eV"}}, "failed": {"barrier for electrons": "an error in a change of 1.63 eV, against a bar of 0.50 and 1.60 for predicting no change"}}, "known_limit": "Against 12 measured cases on GaN and SiC, ten of this method's conduction edges were within about 0.8 eV, as often high as low. MgO's was about 3 eV too low, and that of an oxide of Al and Ti 1.5 eV too high. So a change in the barrier for electrons between insulators was no better than predicting none.", "caveats": ["By our own rule, a cell is partly crystallised if its cations' strongest Bragg peak is over half a perfect crystal's. Glassy ones have 0.15 to 0.4 of it, and some lie between.", "The hybrid's gaps of these glasses can miss those of real films by about 2 eV either way. Silica's is 9.9 eV against a measured 8.9 (Afanas'ev and Stesmans, 2000), and MgO's barriers on GaN are 2.3 eV for holes and 0.1 for electrons, against a measured 1.2 and 2.8 (Supardan and colleagues, 2019)."], "quench_ps": 15.0, "partly_crystallised": false, "density_g_cm3": 7.078, "optical_permittivity_zz": 3.666, "gap_ev": {"r2scan": 4.646, "hse06": 5.785, "dielectric_dependent_pbe0": 6.771, "dielectric_dependent_pbe0_with_vibrations": 6.531}, "cations": {"Be": {"anions_around": 3.652, "median_bond_angstrom": 1.608}, "Hf": {"anions_around": 6.348, "median_bond_angstrom": 2.104}}, "largest_force_left_ev_angstrom": 0.026, "structure_from_learned_potential": {"lattice_angstrom": [[10.852, 0.0, 0.0], [0.0, 10.852, 0.0], [0.0, 0.0, 10.852]], "sites_fractional": [["O", 0.3966, 0.7024, 0.2252], ["O", 0.6047, 0.4857, 0.4699], ["O", 0.5372, 0.875, 0.3482], ["O", 0.048, 0.7032, 0.6083], ["Be", 0.7394, 0.8813, 0.8223], ["Be", 0.8512, 0.8881, 0.6001], ["Be", 0.838, 0.5784, 0.9519], ["Be", 0.8017, 0.4468, 0.1546], ["O", 0.0484, 0.3703, 0.4239], ["Hf", 0.0062, 0.1465, 0.0509], ["O", 0.5776, 0.7915, 0.5855], ["Hf", 0.7077, 0.0135, 0.0732], ["Hf", 0.2301, 0.2983, 0.486], ["O", 0.939, 0.7534, 0.2447], ["Be", 0.3088, 0.8325, 0.7103], ["Hf", 0.5745, 0.7575, 0.1975], ["Be", 0.3758, 0.3539, 0.2307], ["O", 0.9979, 0.2199, 0.6731], ["O", 0.0414, 0.764, 0.9768], ["Be", 0.0803, 0.7594, 0.2995], ["O", 0.8471, 0.8178, 0.7244], ["Be", 0.5283, 0.0554, 0.863], ["O", 0.6503, 0.6279, 0.2998], ["Be", 0.7698, 0.6873, 0.7513], ["O", 0.5545, 0.0374, 0.5165], ["O", 0.1111, 0.1456, 0.4684], ["Be", 0.8269, 0.4969, 0.7027], ["Hf", 0.291, 0.5417, 0.743], ["O", 0.1702, 0.5264, 0.1055], ["O", 0.3733, 0.5849, 0.4442], ["O", 0.177, 0.8621, 0.7884], ["O", 0.5513, 0.2103, 0.7029], ["O", 0.3134, 0.966, 0.267], ["Be", 0.3177, 0.6969, 0.5066], ["O", 0.9798, 0.2937, 0.9213], ["O", 0.8016, 0.1521, 0.7963], ["O", 0.4291, 0.8298, 0.8015], ["O", 0.6233, 0.9729, 0.7714], ["O", 0.5639, 0.8454, 0.0243], ["Hf", 0.0869, 0.4307, 0.2371], ["Hf", 0.7018, 0.1054, 0.6447], ["Hf", 0.5842, 0.254, 0.1246], ["O", 0.8691, 0.1143, 0.388], ["Hf", 0.7897, 0.3057, 0.9054], ["O", 0.5651, 0.1022, 0.992], ["O", 0.269, 0.7983, 0.4225], ["O", 0.6088, 0.3438, 0.9624], ["O", 0.186, 0.4511, 0.6103], ["Hf", 0.2064, 0.6759, 0.0181], ["O", 0.7314, 0.4025, 0.7606], ["Hf", 0.2206, 0.0041, 0.9021], ["Be", 0.6466, 0.7213, 0.9667], ["Hf", 0.4869, 0.4866, 0.9513], ["O", 0.4416, 0.2226, 0.2406], ["O", 0.0448, 0.2647, 0.1731], ["O", 0.4208, 0.3509, 0.5311], ["O", 0.7915, 0.8498, 0.4746], ["O", 0.8665, 0.6107, 0.4377], ["Hf", 0.9019, 0.8187, 0.0762], ["Be", 0.9359, 0.1032, 0.7424], ["O", 0.8752, 0.0253, 0.624], ["Hf", 0.0292, 0.742, 0.7798], ["O", 0.0829, 0.6089, 0.3458], ["Be", 0.2893, 0.3137, 0.9783], ["O", 0.629, 0.0943, 0.2286], ["O", 0.4795, 0.4819, 0.7587], ["O", 0.2537, 0.363, 0.3093], ["O", 0.3544, 0.6169, 0.9237], ["Hf", 0.3982, 0.1131, 0.6416], ["O", 0.7854, 0.6929, 0.0197], ["O", 0.181, 0.7869, 0.1917], ["O", 0.3934, 0.3635, 0.0681], ["Hf", 0.5943, 0.3853, 0.633], ["Be", 0.5624, 0.8929, 0.4905], ["O", 0.3079, 0.699, 0.6472], ["O", 0.2629, 0.3891, 0.8599], ["Be", 0.6121, 0.4809, 0.3055], ["O", 0.734, 0.8695, 0.1992], ["O", 0.3101, 0.8674, 0.0128], ["O", 0.6819, 0.3883, 0.214], ["O", 0.7301, 0.5965, 0.6459], ["Be", 0.4543, 0.4643, 0.4451], ["Be", 0.5563, 0.8191, 0.7341], ["Hf", 0.4738, 0.0605, 0.3299], ["Be", 0.9254, 0.6177, 0.3053], ["Be", 0.3957, 0.5868, 0.3065], ["Be", 0.2301, 0.9195, 0.1403], ["O", 0.9177, 0.436, 0.6107], ["O", 0.5733, 0.6152, 0.0423], ["O", 0.3042, 0.9524, 0.6086], ["Hf", 0.6994, 0.668, 0.4836], ["Be", 0.4356, 0.8354, 0.9435], ["O", 0.6587, 0.749, 0.8244], ["O", 0.8064, 0.9239, 0.9431], ["Hf", 0.1224, 0.2701, 0.8025], ["O", 0.878, 0.6018, 0.8156], ["O", 0.0524, 0.9002, 0.3784], ["O", 0.2067, 0.1976, 0.9608], ["O", 0.251, 0.2139, 0.6688], ["O", 0.8219, 0.4569, 0.0142], ["Be", 0.3014, 0.7976, 0.2837], ["Hf", 0.8777, 0.9464, 0.3338], ["O", 0.0496, 0.0769, 0.8448], ["O", 0.1416, 0.6077, 0.8385], ["O", 0.9087, 0.0024, 0.1468], ["Hf", 0.9318, 0.2447, 0.5054], ["O", 0.3868, 0.0661, 0.827], ["O", 0.1376, 0.0068, 0.0721], ["Hf", 0.0295, 0.5463, 0.5212], ["Hf", 0.2091, 0.9816, 0.4452], ["O", 0.7899, 0.1866, 0.0564], ["O", 0.7385, 0.2609, 0.5531], ["O", 0.3424, 0.13, 0.4513], ["O", 0.9103, 0.4966, 0.2281], ["O", 0.4647, 0.4619, 0.2849]]}, "structure_after_r2scan": {"lattice_angstrom": [[10.783, -0.103, -0.115], [-0.103, 10.8, -0.189], [-0.115, -0.189, 10.918]], "sites_fractional": [["O", 0.3923, 0.7005, 0.2191], ["O", 0.6096, 0.4813, 0.4622], ["O", 0.5374, 0.8748, 0.3442], ["O", 0.047, 0.7037, 0.6125], ["Be", 0.7392, 0.88, 0.8228], ["Be", 0.8499, 0.8854, 0.6019], ["Be", 0.8365, 0.5792, 0.9506], ["Be", 0.7995, 0.4471, 0.1529], ["O", 0.0481, 0.3709, 0.4225], ["Hf", 0.0013, 0.1454, 0.0474], ["O", 0.5743, 0.7882, 0.5817], ["Hf", 0.7088, 0.0123, 0.077], ["Hf", 0.2327, 0.3015, 0.4869], ["O", 0.936, 0.7504, 0.2441], ["Be", 0.304, 0.8371, 0.7083], ["Hf", 0.5749, 0.7534, 0.193], ["Be", 0.3747, 0.3506, 0.2348], ["O", 0.9994, 0.2221, 0.6758], ["O", 0.0416, 0.759, 0.9789], ["Be", 0.0787, 0.7617, 0.3005], ["O", 0.844, 0.815, 0.7239], ["Be", 0.5238, 0.0338, 0.8663], ["O", 0.6499, 0.6273, 0.2981], ["Be", 0.7657, 0.6841, 0.7502], ["O", 0.5543, 0.033, 0.5186], ["O", 0.1113, 0.1482, 0.4704], ["Be", 0.8294, 0.4948, 0.7051], ["Hf", 0.2953, 0.5487, 0.7388], ["O", 0.1758, 0.5238, 0.1074], ["O", 0.3822, 0.5926, 0.4408], ["O", 0.1743, 0.8635, 0.7889], ["O", 0.554, 0.2174, 0.6971], ["O", 0.3139, 0.9665, 0.2659], ["Be", 0.323, 0.7027, 0.5036], ["O", 0.9809, 0.297, 0.9222], ["O", 0.8041, 0.1518, 0.7959], ["O", 0.4265, 0.8349, 0.7985], ["O", 0.6235, 0.9695, 0.77], ["O", 0.5593, 0.8328, 0.0224], ["Hf", 0.089, 0.4322, 0.2379], ["Hf", 0.7006, 0.1061, 0.6439], ["Hf", 0.5733, 0.251, 0.1214], ["O", 0.8636, 0.1126, 0.3918], ["Hf", 0.7871, 0.3047, 0.9074], ["O", 0.5651, 0.0937, 0.992], ["O", 0.2752, 0.8027, 0.42], ["O", 0.6033, 0.3391, 0.9598], ["O", 0.1882, 0.456, 0.6097], ["Hf", 0.2081, 0.6757, 0.0233], ["O", 0.7353, 0.4009, 0.7633], ["Hf", 0.223, 0.0051, 0.906], ["Be", 0.6441, 0.7176, 0.9639], ["Hf", 0.4814, 0.4798, 0.9478], ["O", 0.4379, 0.22, 0.2445], ["O", 0.0474, 0.2648, 0.1704], ["O", 0.4213, 0.3619, 0.5295], ["O", 0.7896, 0.8465, 0.4748], ["O", 0.8664, 0.6095, 0.4373], ["Hf", 0.9056, 0.82, 0.0782], ["Be", 0.9364, 0.1046, 0.7417], ["O", 0.8747, 0.0234, 0.6245], ["Hf", 0.0278, 0.7402, 0.7834], ["O", 0.0837, 0.6132, 0.3478], ["Be", 0.2913, 0.3183, 0.984], ["O", 0.6255, 0.0961, 0.2265], ["O", 0.482, 0.4886, 0.7584], ["O", 0.2538, 0.3638, 0.3122], ["O", 0.3683, 0.6431, 0.9308], ["Hf", 0.3959, 0.1177, 0.6488], ["O", 0.7849, 0.6954, 0.0155], ["O", 0.1765, 0.7895, 0.1925], ["O", 0.3977, 0.3589, 0.0746], ["Hf", 0.5995, 0.3918, 0.6293], ["Be", 0.5603, 0.8888, 0.4872], ["O", 0.3049, 0.7017, 0.6426], ["O", 0.2773, 0.4008, 0.8707], ["Be", 0.6125, 0.4792, 0.3017], ["O", 0.7338, 0.8694, 0.1997], ["O", 0.3052, 0.8662, 0.0131], ["O", 0.6804, 0.3863, 0.2092], ["O", 0.7252, 0.5876, 0.6436], ["Be", 0.4571, 0.4684, 0.4408], ["Be", 0.5535, 0.8197, 0.7311], ["Hf", 0.476, 0.0613, 0.333], ["Be", 0.9257, 0.6174, 0.3064], ["Be", 0.3964, 0.5885, 0.3028], ["Be", 0.2274, 0.9215, 0.1395], ["O", 0.9189, 0.4376, 0.6105], ["O", 0.5786, 0.6044, 0.0412], ["O", 0.2958, 0.956, 0.6115], ["Hf", 0.6982, 0.6644, 0.4826], ["Be", 0.4221, 0.8002, 0.9374], ["O", 0.6552, 0.7457, 0.8216], ["O", 0.8081, 0.9238, 0.9453], ["Hf", 0.1247, 0.273, 0.8074], ["O", 0.8764, 0.6009, 0.8153], ["O", 0.0513, 0.8986, 0.3817], ["O", 0.2113, 0.2015, 0.9607], ["O", 0.2554, 0.2258, 0.6723], ["O", 0.8215, 0.4601, 0.0146], ["Be", 0.3031, 0.8013, 0.2814], ["Hf", 0.8745, 0.9432, 0.3374], ["O", 0.0514, 0.0793, 0.8433], ["O", 0.1486, 0.6092, 0.8384], ["O", 0.9096, 0.003, 0.1532], ["Hf", 0.9328, 0.2468, 0.5078], ["O", 0.3866, 0.0695, 0.8281], ["O", 0.1354, 0.0091, 0.0713], ["Hf", 0.0282, 0.5476, 0.5192], ["Hf", 0.2099, 0.984, 0.4459], ["O", 0.7956, 0.1834, 0.0534], ["O", 0.7393, 0.2597, 0.5537], ["O", 0.3453, 0.1324, 0.4563], ["O", 0.911, 0.4938, 0.2289], ["O", 0.464, 0.4624, 0.2837]]}, "run_times": ["r²SCAN and HSE06 on the channel's crystal in our DFT code (4 atoms): 11 s on 16 vCPUs (Intel Xeon).", "melt, quench and vibrations of the glass with PET-MAD, 6 runs (115 atoms): 3,082 to 3,896 s each on 4 vCPUs (AMD EPYC).", "r²SCAN relaxation of the glass in our DFT code, 6 runs (115 atoms): 161 to 520 s each on 16 vCPUs (AMD EPYC, Intel Xeon).", "levels of the glass in our DFT code, once with HSE06 and twice with dielectric-dependent PBE0, 6 runs (115 atoms): 367 to 739 s each on 16 vCPUs (AMD EPYC, Intel Xeon).", "melt and quench of the insulator on the channel with PET-MAD, 10 runs (297 atoms): 761 to 1,941 s each on 16 vCPUs (AMD EPYC, Intel Xeon).", "r²SCAN relaxation of the stack in our DFT code, 10 runs (387 atoms): 468 to 1,566 s each on 16 vCPUs (AMD EPYC, Intel Xeon)."]}